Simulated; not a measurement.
{"formula": "MoO3", "space_group": "Pnma", "property": "a dopant's or impurity's charge states, levels and formation energy", "of": {"defect": "Se on O's site", "site": ["O", "4c", 0.2256, 0.25, 0.034]}, "series": ["Guests on O's site in MoO3 (Pnma)", "Se on O's site in different crystals"], "results": {"r²SCAN+rVV10": {"method": {"name": "r²SCAN+rVV10 supercell at one k-point, searched from several starting structures in PBEsol, corrected for its size, and set against HSE06's band edges, with the energies of the states that are stable or nearly so from a larger supercell of 256 atoms", "program": "VASP 6.6.1 for the supercells and the alignment of the band edges, and our DFT code for the host's permittivities, gap in HSE06 and competing phases, with our own scripts for the search, the relaxations and the size correction", "known_error": "As it's run here, against 16 measured levels of s and p elements on a site (12 in Si or Ge), this method was 0.09 eV off on average, or 7% of the gap (34% at worst), where guessing mid-gap is 31% off. That passed our mark. It gave no value for 2 more. The tests of the method as it's run here weren't blind: the calculation, and our rules for which values count, were refined after results on those cases had been seen, though nothing was fitted to them. Formation energies were checked only for 8 interstitial 3d metals in Si, and were 0.43 eV (16%) from measured ones on average, and mostly too low.", "formation_energies": "They are VASP's, all lowered by 0.25 eV, which is our DFT code's difference from it on single points at a charge of +4, each with its own elements. That is because VASP's PAW files here are lighter. At a charge of +6 the shifted energy still lies about 0.10 eV above our DFT code's."}, "values": {"host_band_gap_in_HSE06_eV": 3.25, "stable_charges": [6, 4, 2, 0], "further_charges_may_be_stable": true, "transition_levels": [{"charges": "+6/+4", "above_valence_band_eV": 1.26, "below_conduction_band_eV": 1.99}, {"charges": "+4/+2", "above_valence_band_eV": 1.63, "below_conduction_band_eV": 1.62}, {"charges": "+2/0", "above_valence_band_eV": 2.04, "below_conduction_band_eV": 1.21}], "formation_energy_with_fermi_level_at_valence_band_top_eV": {"+6": -8.11, "+5": -6.5, "+4": -5.59, "+3": -3.92, "+2": -2.33, "+1": -0.19, "0": 1.75, "-1": 5.11}, "formation_energy_with_fermi_level_in_mid_gap_eV": 0.91, "growth_for_these_energies": {"favours_the_defect": "most", "chemical_potentials_from_elements_at_0_K_eV": {"Se": 0.0, "O": -1.59}, "in_equilibrium_with": ["elemental Se", "solid Mo₈O₂₃ from the Materials Project"]}, "capture_of_a_carrier": {"charge_before": 6, "captures": "electron", "zero_phonon_line_eV": 1.64, "relaxation_energy_eV": 0.33, "mean_phonon_energy_meV": 62, "huang_rhys_factor": 5.4, "classical_barrier_to_nonradiative_capture_eV": 1.28, "emission_peak_if_radiative_eV": 1.3, "emission_width_at_300_K_eV": 0.37}}, "bader_charges": {"method": "Bader's partition of r²SCAN+rVV10's density in our DFT code, on VASP's structures and spins, in units of e. They are usually much smaller than formal charges.", "by_the_cell's_charge": {"+6": {"guest": 2.18, "atom_that_it_replaces": -0.73, "nearest_neighbours": [{"element": "O", "count": 3, "mean_charge": -1.03, "in_the_perfect_crystal": -0.81}]}, "+4": {"guest": 1.23, "atom_that_it_replaces": -0.73, "nearest_neighbours": [{"element": "O", "count": 2, "mean_charge": -0.94, "in_the_perfect_crystal": -0.73}]}, "+2": {"guest": 0.57, "atom_that_it_replaces": -0.73, "nearest_neighbours": [{"element": "O", "count": 1, "mean_charge": -0.92, "in_the_perfect_crystal": -0.73}]}, "0": {"guest": -0.1, "atom_that_it_replaces": -0.73, "nearest_neighbours": [{"element": "Mo", "count": 1, "mean_charge": 2.33, "in_the_perfect_crystal": 2.81}]}}}, "second_code": {"method": "Our DFT code repeated the stable states in r²SCAN+rVV10 as single points on VASP's structures and spins, with its own PAW files and its own energies of the elements. It then searched each for a lower electronic state, with the spin free and the atoms held. The structures, the band edges, any change in a larger supercell and any hydrogen-like estimate are taken from the first calculation, so those aren't checked.", "levels_above_valence_band": {"(+6/+4)": {"VASP_eV": 1.26, "dft_eV": 1.31, "difference_as_percent_of_the_gap": 1.6}, "(+4/+2)": {"VASP_eV": 1.63, "difference_as_percent_of_the_gap": 1.0}, "(+2/0)": {"VASP_eV": 2.04, "dft_eV": 2.06, "difference_as_percent_of_the_gap": 0.6}}, "formation_energy_from_the_elements_in_mid_gap": {"VASP_eV": 2.75, "dft_eV": 2.5, "difference_as_percent": -9.1}, "search_by_charge": {"+6": "It found no state more than 0.05 eV lower.", "+4": "It found no state more than 0.05 eV lower.", "+2": "It found no state more than 0.05 eV lower.", "0": "It found no state more than 0.05 eV lower."}}, "g0w0": {"method": "Our DFT code ran G₀W₀ from r²SCAN, without spin–orbit coupling, on the host's own cell, with a k-mesh of 4×4×2, and on the defect's closed shells, with the supercell's 128 sites and one k-point. A closed shell's quasiparticle gives the level with the atoms held, and our own code corrects that for the cell's size, taking its charge as a point. VASP's energy of the relaxation that follows is added where an electron leaves, and subtracted where one arrives. A level that takes several electrons at once is the mean of its steps. These levels weren't converged in the cell's size or checked against measurements, and a d or f level can depend strongly on the functional from which G₀W₀ starts.", "host's_gap_eV": 3.52, "levels": {"(+6/+4)": {"r²SCAN+rVV10's_level_as_percent_of_HSE06's_gap": 39, "G₀W₀'s_level_above_its_valence_band_eV": 0.96, "as_percent_of_its_gap": 27, "steps": [{"from_charge": 6, "to_charge": 5, "G₀W₀'s_level_with_the_atoms_held_eV": 1.98, "r²SCAN+rVV10's_relaxation_energy_in_the_first_supercell_eV": 0.31, "change_in_a_larger_supercell_eV": -0.23}, {"from_charge": 4, "to_charge": 5, "G₀W₀'s_level_with_the_atoms_held_eV": -0.43, "r²SCAN+rVV10's_relaxation_energy_in_the_first_supercell_eV": 1.93, "change_in_a_larger_supercell_eV": -1.01}]}, "(+4/+2)": {"r²SCAN+rVV10's_level_as_percent_of_HSE06's_gap": 50, "G₀W₀'s_level_above_its_valence_band_eV": 1.56, "as_percent_of_its_gap": 44, "steps": [{"from_charge": 4, "to_charge": 3, "G₀W₀'s_level_with_the_atoms_held_eV": 2.58, "r²SCAN+rVV10's_relaxation_energy_in_the_first_supercell_eV": 0.6, "change_in_a_larger_supercell_eV": -0.32}, {"from_charge": 2, "to_charge": 3, "G₀W₀'s_level_with_the_atoms_held_eV": 0.53, "r²SCAN+rVV10's_relaxation_energy_in_the_first_supercell_eV": 1.13, "change_in_a_larger_supercell_eV": -0.21}]}, "(+2/0)": {"r²SCAN+rVV10's_level_as_percent_of_HSE06's_gap": 63, "G₀W₀'s_level_above_its_valence_band_eV": 1.99, "as_percent_of_its_gap": 56, "steps": [{"from_charge": 2, "to_charge": 1, "G₀W₀'s_level_with_the_atoms_held_eV": 2.7, "r²SCAN+rVV10's_relaxation_energy_in_the_first_supercell_eV": 0.51, "change_in_a_larger_supercell_eV": -0.1}, {"from_charge": 0, "to_charge": 1, "G₀W₀'s_level_with_the_atoms_held_eV": 1.13, "r²SCAN+rVV10's_relaxation_energy_in_the_first_supercell_eV": 0.79, "change_in_a_larger_supercell_eV": -0.04}]}}}}, "HSE06": {"method": {"name": "HSE06 supercell at one k-point, with the atoms relaxed from where r²SCAN+rVV10 left them after a search in PBEsol, and also from where the other hybrid did, and corrected for its size, with r²SCAN+rVV10's changes of energy in a larger supercell of 256 atoms", "program": "Our DFT code, after the semilocal runs in VASP 6.6.1, with our own scripts for the search, the relaxations and the size correction", "known_error": "As it's run here, against 18 measured levels of s and p elements on a site (13 in Si or Ge), this method was 0.08 eV off on average, or 9% of the gap (36% at worst), and mostly too high, where guessing mid-gap is 32% off. That passed our mark. The tests of the method as it's run here weren't blind: the calculation, and our rules for which values count, were refined after results on those cases had been seen, though nothing was fitted to them."}, "values": {"host_band_gap_eV": 3.52, "stable_charges": [6, 4, 3, 2, 0], "further_charges_may_be_stable": true, "transition_levels": [{"charges": "+6/+4", "above_valence_band_eV": 1.4, "below_conduction_band_eV": 2.12}, {"charges": "+4/+3", "above_valence_band_eV": 1.6, "below_conduction_band_eV": 1.92}, {"charges": "+3/+2", "above_valence_band_eV": 2.0, "below_conduction_band_eV": 1.52}, {"charges": "+2/0", "above_valence_band_eV": 2.2, "below_conduction_band_eV": 1.32}]}}, "DD-RSH-CAM": {"method": {"name": "DD-RSH-CAM supercell at one k-point, with the atoms relaxed from where r²SCAN+rVV10 left them after a search in PBEsol, and also from where the other hybrid did, and corrected for its size, with r²SCAN+rVV10's changes of energy in a larger supercell of 256 atoms", "program": "Our DFT code, after the semilocal runs in VASP 6.6.1, with our own scripts for the search, the relaxations and the size correction", "known_error": "As it's run here, against 16 measured levels of s and p elements on a site (13 in Si or Ge), this method was 0.10 eV off on average, or 10% of the gap (42% at worst), and mostly too high, where guessing mid-gap is 31% off. That passed our mark. It gave no value for 2 more. The tests of the method as it's run here weren't blind: the calculation, and our rules for which values count, were refined after results on those cases had been seen, though nothing was fitted to them."}, "values": {"stable_charges": null, "transition_levels": null}}}, "formation_energy_from_the_elements_in_mid_gap": {"about": "The guest comes from its element at 0 K, and any atom that it replaces returns to its own, so no compound limits their chemical potentials. The Fermi level is in the middle of HSE06's gap, and each method has its own lowest charge there. The elements have r²SCAN's structures and magnetic orders in each method, but for weak moments and moves worth under 0.05 eV, and any change that r²SCAN found in a larger supercell is added in each. Unless it's noted otherwise, the r²SCAN and rev-vdW-DF2 values are VASP's, shifted by our DFT code's difference from it on single points in r²SCAN. The HSE06 value comes from the same code and supercells as its levels, with no dispersion forces. The rev-vdW-DF2 value comes from single points in VASP on r²SCAN's structures and spins, at each charge within 0.5 eV of the lowest in r²SCAN. HSE06's and rev-vdW-DF2's formation energies haven't been checked against measurements. The charge in mid-gap is +4 in r²SCAN+rVV10, +3 in HSE06, +4 in rev-vdW-DF2. The shift of VASP's values is 0.25 eV downwards.", "r²SCAN+rVV10": {"program": "VASP, shifted towards our DFT code", "charge": 4, "energy_eV": 2.5}, "HSE06": {"program": "our DFT code", "charge": 3, "energy_eV": 2.4, "by_charge_with_fermi_level_at_valence_band_top_eV": {"+6": -7.27, "+4": -4.48, "+3": -2.88, "+2": -0.88, "0": 3.53}}, "rev-vdW-DF2": {"program": "VASP, shifted towards our DFT code", "charge": 4, "energy_eV": 2.37}, "agreement": {"on_the_sign": "they agree", "spread_eV": 0.13, "spread_as_percent_of_the_mean_size": 5}}, "explaining_quantities": {"about": "These are for the first supercell, and the charges that came out stable, except those whose energy is only an estimate. Each functional relaxes from the last one's structure, and stops once it's predicted to gain under 8 meV more (16 in r²SCAN, after its first step), so distances may be a few hundredths of an Å off its own minimum, or still the last one's. One k-point can split bonds that should be equal, by as much as 6% for a soft centre in a narrow gap, and so a splitting of that size doesn't show a real distortion. A guest's move off its site may be false too. Orbitals are Kohn–Sham ones at the supercell's one k-point, which misses the band edges, and count from that functional's own valence-band top with no correction for the cell's charge, so they aren't transition levels. The nearest atoms needn't all be bonded.", "host_band_edges_on_r²SCAN+rVV10's_structure_with_the_mean_potentials_aligned": {"r²SCAN+rVV10": {"valence_band_top_eV": 0.0, "conduction_band_bottom_eV": 2.3}, "HSE06": {"valence_band_top_eV": -0.65, "conduction_band_bottom_eV": 2.59}}, "host_static_permittivity_in_r²SCAN_principal_values": [6.6, 11.2, 29.5], "r²SCAN+rVV10": {"moments_and_shares": "within VASP's atomic spheres", "nearest_atoms_of_the_replaced_atom_Å": {"Mo": [1.67]}, "by_charge": {"+6": {"nearest_atoms_Å": {"O": [1.7, 1.74, 1.74]}, "guest_off_its_site_Å": 1.21, "largest_move_of_a_host_atom_Å": 1.34, "the_cell's_moment_μB": 0, "highest_filled_orbital": {"eV": 0.08, "percent_on_the_guest": 0}, "lowest_empty_orbital": {"eV": 1.77, "percent_on_the_guest": 0}}, "+4": {"nearest_atoms_Å": {"O": [1.8, 1.81]}, "guest_off_its_site_Å": 0.59, "largest_move_of_a_host_atom_Å": 0.76, "the_cell's_moment_μB": 0, "highest_filled_orbital": {"eV": 0.13, "percent_on_the_guest": 34}, "lowest_empty_orbital": {"eV": 2.06, "percent_on_the_guest": 1}}, "+2": {"nearest_atoms_Å": {"O": [1.81]}, "guest_off_its_site_Å": 0.47, "largest_move_of_a_host_atom_Å": 0.71, "the_cell's_moment_μB": 0, "highest_filled_orbital": {"eV": 0.73, "percent_on_the_guest": 34}, "lowest_empty_orbital": {"eV": 2.0, "percent_on_the_guest": 7}}, "0": {"nearest_atoms_Å": {"Mo": [2.17]}, "guest_off_its_site_Å": 0.24, "largest_move_of_a_host_atom_Å": 0.27, "the_cell's_moment_μB": 0, "highest_filled_orbital": {"eV": 1.11, "percent_on_the_guest": 43}, "lowest_empty_orbital": {"eV": 2.43, "percent_on_the_guest": 0}}}}, "HSE06": {"moments_and_shares": "Hirshfeld's and Voronoi's, in our DFT code", "nearest_atoms_of_the_replaced_atom_Å": {"Mo": [1.65]}, "by_charge": {"+6": {"nearest_atoms_Å": {"O": [1.67, 1.72, 1.72]}, "guest_off_its_site_Å": 1.23, "largest_move_of_a_host_atom_Å": 1.29, "the_cell's_moment_μB": 0, "highest_filled_orbital": {"eV": 0.08, "percent_on_the_guest": 0}, "lowest_empty_orbital": {"eV": 2.82, "percent_on_the_guest": 0}}, "+4": {"nearest_atoms_Å": {"O": [1.77, 1.78]}, "guest_off_its_site_Å": 0.66, "largest_move_of_a_host_atom_Å": 0.77, "the_cell's_moment_μB": 0, "highest_filled_orbital": {"eV": 0.46, "percent_on_the_guest": 41}, "lowest_empty_orbital": {"eV": 3.23, "percent_on_the_guest": 2}}, "+3": {"nearest_atoms_Å": {"O": [1.78, 1.78]}, "guest_off_its_site_Å": 0.67, "largest_move_of_a_host_atom_Å": 0.76, "the_cell's_moment_μB": 1, "moment_on_the_guest_μB": 0.02, "highest_filled_orbital": {"eV": 1.39, "percent_on_the_guest": 4}, "lowest_empty_orbital": {"eV": 3.13, "percent_on_the_guest": 2}}, "+2": {"nearest_atoms_Å": {"O": [1.79]}, "guest_off_its_site_Å": 0.52, "largest_move_of_a_host_atom_Å": 0.71, "the_cell's_moment_μB": 0, "highest_filled_orbital": {"eV": 1.06, "percent_on_the_guest": 41}, "lowest_empty_orbital": {"eV": 3.07, "percent_on_the_guest": 11}}, "0": {"nearest_atoms_Å": {"Mo": [2.16]}, "guest_off_its_site_Å": 0.26, "largest_move_of_a_host_atom_Å": 0.25, "the_cell's_moment_μB": 0, "highest_filled_orbital": {"eV": 1.45, "percent_on_the_guest": 49}, "lowest_empty_orbital": {"eV": 3.61, "percent_on_the_guest": 0}}, "-1": {"is_settled": false, "nearest_atoms_Å": {"Mo": [2.17]}, "guest_off_its_site_Å": 0.29, "largest_move_of_a_host_atom_Å": 0.24, "the_cell's_moment_μB": 1, "moment_on_the_guest_μB": 0.0, "highest_filled_orbital": {"eV": 3.04, "percent_on_the_guest": 0}, "lowest_empty_orbital": {"eV": 3.59, "percent_on_the_guest": 0}}}}, "DD-RSH-CAM": {"moments_and_shares": "Hirshfeld's and Voronoi's, in our DFT code", "nearest_atoms_of_the_replaced_atom_Å": {"Mo": [1.63]}, "by_charge": {"+6": {"is_settled": false, "nearest_atoms_Å": {"O": [1.65, 1.7, 1.7]}, "guest_off_its_site_Å": 1.27, "largest_move_of_a_host_atom_Å": 1.28, "the_cell's_moment_μB": 0, "highest_filled_orbital": {"eV": 0.09, "percent_on_the_guest": 0}, "lowest_empty_orbital": {"eV": 3.83, "percent_on_the_guest": 0}}, "+3": {"is_settled": false, "nearest_atoms_Å": {"O": [1.75, 1.75]}, "guest_off_its_site_Å": 0.73, "largest_move_of_a_host_atom_Å": 0.77, "the_cell's_moment_μB": 1, "moment_on_the_guest_μB": 0.02, "highest_filled_orbital": {"eV": 1.31, "percent_on_the_guest": 8}, "lowest_empty_orbital": {"eV": 4.16, "percent_on_the_guest": 3}}, "+2": {"is_settled": false, "nearest_atoms_Å": {"O": [1.74]}, "guest_off_its_site_Å": 0.61, "largest_move_of_a_host_atom_Å": 0.71, "the_cell's_moment_μB": 0, "moment_on_the_guest_μB": -0.58, "highest_filled_orbital": {"eV": 1.12, "percent_on_the_guest": 11}, "lowest_empty_orbital": {"eV": 3.86, "percent_on_the_guest": 33}}, "0": {"is_settled": false, "nearest_atoms_Å": {"Mo": [2.16]}, "guest_off_its_site_Å": 0.28, "largest_move_of_a_host_atom_Å": 0.25, "the_cell's_moment_μB": 0, "highest_filled_orbital": {"eV": 1.82, "percent_on_the_guest": 52}, "lowest_empty_orbital": {"eV": 4.73, "percent_on_the_guest": 0}}, "-1": {"is_settled": false, "nearest_atoms_Å": {"Mo": [2.16]}, "guest_off_its_site_Å": 0.28, "largest_move_of_a_host_atom_Å": 0.26, "the_cell's_moment_μB": 1, "moment_on_the_guest_μB": 0.0, "highest_filled_orbital": {"eV": 3.63, "percent_on_the_guest": 0}, "lowest_empty_orbital": {"eV": 4.69, "percent_on_the_guest": 1}}}}}, "structure": {"host": {"relaxed_in": "r²SCAN+rVV10", "relaxed_by": "our DFT code", "cell": {"a": 13.764, "b": 3.678, "c": 3.904}, "sites": [["Mo", "4c", 0.1049, 0.25, 0.0773], ["O", "4c", 0.0888, 0.25, 0.5205], ["O", "4c", 0.2256, 0.25, 0.034], ["O", "4c", 0.4338, 0.25, 0.4997]], "starting_structure": "a measured one from the Crystallography Open Database"}, "defect_in_r²SCAN+rVV10": {"supercell_vectors_Å": [[0.0, 7.357, -7.807], [0.0, -7.357, -7.807], [-13.764, 0.0, 0.0]], "the_16_nearest_atoms_from_the_guest_by_charge_Å": {"+6": [["O", -1.43, 0.0, -0.91], ["O", 0.82, -1.33, -0.77], ["O", 0.82, 1.32, -0.78], ["O", -2.16, 1.54, 1.23], ["O", -2.16, -1.57, 1.23], ["O", 0.09, -0.02, -3.09], ["O", 3.13, -0.01, -0.92], ["Mo", -1.55, -0.02, -2.91], ["Mo", 2.68, 1.84, -0.62], ["Mo", 2.68, -1.86, -0.62], ["O", 2.68, 1.77, 1.08], ["Mo", -2.65, -0.01, 2.13], ["O", 2.68, -1.79, 1.08], ["O", 0.03, 3.44, 1.14], ["O", 0.04, -3.45, 1.13], ["O", 0.84, 1.73, 3.09]], "+4": [["O", 0.29, -1.15, 1.36], ["O", 0.24, -1.06, -1.44], ["O", 0.21, 1.89, -1.81], ["O", 0.23, 1.91, 1.8], ["Mo", -2.68, 0.22, 0.13], ["O", 2.35, -1.62, -0.13], ["O", -2.4, 0.21, 1.81], ["O", 2.47, 0.29, 1.78], ["O", -2.38, 0.22, -1.95], ["O", 2.2, 2.17, -0.09], ["Mo", 2.03, -1.58, -1.81], ["O", -2.71, -1.62, -0.13], ["O", 2.47, 0.29, -2.09], ["Mo", 2.01, -1.57, 2.07], ["O", -2.59, 2.04, -0.12], ["Mo", 1.89, 2.14, -1.79]], "+2": [["O", 0.41, 0.95, 1.49], ["Mo", -2.38, -0.25, 0.08], ["O", 0.43, 1.6, -2.19], ["O", 2.29, 1.56, -0.26], ["O", 0.41, -2.11, 1.82], ["O", 0.36, -1.96, -2.0], ["O", -2.26, -0.18, 1.78], ["O", -2.09, -0.28, -2.02], ["O", 2.31, -2.13, -0.21], ["O", 2.66, -0.35, 1.67], ["O", -2.74, 1.62, -0.24], ["Mo", 2.14, 1.5, 1.92], ["O", -0.43, 3.27, -0.06], ["Mo", 2.09, 1.6, -2.01], ["O", -2.64, -2.11, -0.2], ["O", 2.58, -0.28, -2.25]], "0": [["Mo", -2.16, 0.0, 0.2], ["O", 0.5, 1.89, 1.97], ["O", 0.5, -1.9, 1.97], ["O", 0.5, 1.9, -2.0], ["O", 0.5, -1.91, -2.01], ["O", 2.36, 1.87, -0.09], ["O", 2.36, -1.87, -0.09], ["O", -2.34, 0.0, 1.93], ["O", -2.27, 0.0, -2.02], ["O", 2.64, 0.0, 1.8], ["O", -2.61, 1.87, -0.14], ["O", -2.61, -1.87, -0.14], ["Mo", 2.16, 1.86, -1.82], ["Mo", 2.16, -1.87, -1.82], ["O", 2.66, 0.0, -2.1], ["Mo", 2.16, 1.86, 2.13]]}}}, "notes": {"on all the methods": ["Charges from +6 to −2 were calculated, in a supercell of 128 atoms whose images lie 10.7 Å apart. There, at one mean-value k-point, away from Γ, VASP relaxed 263 defect structures with PBEsol, and then, with r²SCAN+rVV10, the best at each charge that the defect held. A relaxation stops, often at its first step in the second functional, once it is predicted to gain under 4 meV more in the first or 8 meV in the second (16 after its first step), and that gain is counted. One that runs out of steps may have up to 50 meV left. The size correction (after Kumagai and Oba) uses a static permittivity of 7 to 29 by axis. Of the structures in PBEsol, 88 began from random distortions on the reported site, at charges of +6, +5, +4, +3, +2, +1, 0 and −1, and one of these came to no usable end. Where PBEsol left other forms near the best there, the lowest few were relaxed in r²SCAN+rVV10 too. Last, nine in PBEsol began from the best structure of a nearby charge. That stage, with its finds carried to nearby charges, lowered the first supercell's own state by 0.77 eV at +6 and 0.62 eV at +5. Since the first supercell's size can decide between close structures, nine more of them, at charges of +6, +5, +4 and +3, were relaxed in r²SCAN+rVV10 in a larger one too. No clearly lower state came of that. Each of three sites of O had its own search through the charges. The numbers here are for the site O2, on which the defect costs least in r²SCAN+rVV10, to within 0.1 eV, in mid-gap.", "An electron that might trap itself beside it wasn't sought.", "At a charge of +5 the larger supercell changed the energy by far more than is usual, so the two cells may have relaxed to different structures, and the energies and levels there are less sure.", "An element's sites are numbered in the order in which the structure lists them.", "Every value leaves out spin–orbit coupling, which in r²SCAN+rVV10 hardly changes the host's gap.", "The host was relaxed with its symmetry kept. On a coarser k-mesh that both codes took, VASP's gap with the supercell's PAW files differs from our DFT code's in HSE06 by −0.014 eV (−0.4%), and in DD-RSH-CAM by −0.025 eV (−0.6%).", "DD-RSH-CAM's share of exact exchange comes from the electronic permittivity in r²SCAN, and wasn't made self-consistent. Fitted to the screening in the random-phase approximation on r²SCAN's bands, its inverse range is 1.38 Å⁻¹.", "The search can still miss a lower structure. In 91 settled defects of a random sample, twelve further random starting structures at each charge that they held lowered the least energy at some Fermi level by over 0.1 eV in 11, in r²SCAN's first supercell. The median of those falls was 0.4 eV (17% of the gap), and the largest 1.9 eV. Counting unstable charges too, 27 of 424 states fell by over 0.1 eV. This record's values include no such further random structures.", "To scale any error here, 0.1 eV is 3.1% of this crystal's gap in HSE06. The tests and other runs of ours that the methods' notes cite mostly used earlier builds of the programs."], "on r²SCAN+rVV10": ["Aligned by the mean electrostatic potential, HSE06's valence-band top lies 0.66 eV below r²SCAN+rVV10's, and its conduction-band bottom 0.29 eV above r²SCAN+rVV10's, whose gap is 2.30 eV with the supercell's settings. Unless it is said below, a deep level stays put while those edges move, so its depth changes by that edge's shift.", "With r²SCAN+rVV10, VASP also relaxed the states that are stable or nearly so in a larger supercell, of 256 atoms whose images lie 15.6 Å apart, and corrected them likewise. That changed their energies by +1.88 eV at +6, +1.65 eV at +5, +0.64 eV at +4, +0.31 eV at +3, +0.11 eV at +2, +0.01 eV at +1, 0.00 eV at +1 with the hole trapped, −0.03 eV at 0 and 0.00 eV at −1. The results include those changes, while the structures are the first cell's. Any other charge takes the change of the nearest one that was repeated without a trapped carrier. Counting from the valence-band top, the first cell alone gave (+6/+5) at 1.84 eV; (+5/+2) at 1.90 eV; (+2/0) at 2.11 eV. A still larger cell might move (+6/+4), (+4/+2) and the formation energy by up to as much again, either way.", "The level (+6/+4) takes more than one electron at once (negative U), and there the charge +5 lies 0.35 eV higher. The level (+4/+2) takes more than one electron at once, but there the charge +3 lies 0.04 eV higher, so near that a negative U isn't shown. The level (+2/0) takes more than one electron at once (negative U), and there the charge +1 lies 0.10 eV higher. No negative state was found to be stable in the gap (though the crossing (0/−1) lies only 0.11 eV inside the conduction band).", "At a charge of 0, it has 1 Mo at 2.17 Å, where O had 1 Mo at 1.67 Å. At a charge of +2, it has 1 O at 1.81 Å, where O had 1 Mo at 1.67 Å (of which 1 Mo is now 2.40 Å away), and lies 0.5 Å off the site, and one O atom has moved 0.7 Å towards the defect's site. At a charge of +4, it has 2 O at 1.81 Å, where O had 1 Mo at 1.67 Å (of which 1 Mo is now 2.69 Å away), and lies 0.6 Å off the site, and 2 O atoms have moved 0.7 to 0.8 Å towards the defect's site. At a charge of +6, it has 3 O at 1.70 to 1.74 Å, where O had 1 Mo at 1.67 Å (of which 1 Mo is now 3.40 Å away), and lies 1.2 Å off the site, and one Mo atom has moved 1.3 Å away from the defect's site.", "At a charge of +6 the defect can capture an electron from the conduction-band bottom, which frees 1.64 eV. The atoms then move, by 1.7 amu^½ Å in mass-weighted distance, and give 0.33 eV to phonons, so the emission peaks at 1.30 eV. That relaxation includes its change of +0.02 eV from the first supercell to the larger one in r²SCAN+rVV10, since that cell changed the two charges' energies unequally. By the forces that set off that motion, the phonons' mean energy is 62 meV, and so the Huang–Rhys factor is 5.4. That makes the band 0.34 eV wide at half its height in the cold, and 0.37 eV at 300 K. The two states' parabolas cross 1.3 eV up, which is the classical barrier to capture without light. Any error in HSE06's gap passes into these energies. This capture is at the level (+6/+5), 1.61 eV above the valence-band top and 1.64 eV below the conduction-band bottom. That isn't among the levels above, since the state at a charge of +5 misses being stable by 0.35 eV where it comes nearest. Stiff modes rule the phonons' mean energy, so the Huang–Rhys factor is a lower bound. The electron is taken from its band's edge, though by this method it first traps itself in this crystal, by perhaps 0.24 eV, which would lower the zero-phonon line by as much. In our tests of an earlier version of this method in GaN, emission peaks were 0.15 to 0.9 eV too low, or 4 to 26% of its gap.", "At a charge of +6 the correction for the cell's size is 1.9 eV. It takes the charge as a point, and hasn't been tested here at so high a charge, so what rests on that state is less sure than usual.", "The levels on the other sites are only for information, and are from r²SCAN+rVV10's energies in the first supercell, counted from HSE06's valence-band top. So a lower state on another site may have been missed.", "O₂ is taken as no richer than at 1000 K and 1 bar, and all else is at 0 K. With the Fermi level less than 1.40 eV above the valence-band top its energy is below zero, so it would form until it had pushed the Fermi level back.", "At a charge of −1, where it isn't stable, the last carriers may be the band's own, which only so small a cell holds near the defect. The size correction reaches 1.9 eV in the first supercell, so the energy at a charge of +6 is less sure. In such a compound of Mo, HSE06's gap may be too wide as well as too narrow, and the levels' depths err with it. The edges' error also passes into the formation energies of charged states, and of those with a shallow or localised carrier.", "The chemical potentials rest on energies at 0 K in r²SCAN+rVV10, by our DFT code, of the elements, the host and any competing phases, each relaxed within its symmetry and searched for lower magnetic states in small cells. Those phases were picked from lists of known and predicted crystals by earlier calculations and learned potentials' estimates, so one may have been missed. Unmeasured cells that seem to be only the host with a little of the guest weren't counted.", "By these energies, which may misrank them, this crystal lies at least 24 meV per atom above another form of its formula. Competing phases that are at least four fifths that formula were raised by as much for that part of their atoms, or that difference would count many times over.", "No charge more positive than +6 was calculated, though it may reach one, so a level may be missing, and the formation energy too high.", "Only the nearest neighbours are listed, so longer bonds may be left out."], "on HSE06": ["Our DFT code then relaxed the perfect cell and ten of the defect's structures in HSE06, on the same lattice but without dispersion forces. The perfect cell's atoms moved by up to 0.05 Å, which gained 0.63 eV, and the defect's structures were given the same moves beforehand. The valence-band top and the gap of 3.52 eV are HSE06's by our DFT code for the crystal's own cell, whose atoms were relaxed likewise, but on a k-mesh and with its symmetry kept. That widened the gap by 0.27 eV.", "A carrier is widely spread in the hybrid. Such an electron's level is less sure. The levels beside a charge of −1 aren't settled.", "A charge of −1 isn't counted, since its last carriers are probably the band's own, which only so small a cell holds near the defect.", "At each structure's end our DFT code searched for a lower electronic state, with the net spin free. The atoms were held in that search, so it can miss a state that is lower only once they have moved. For the states that count it found none more than 0.03 eV lower.", "At a charge of +2 the defect was also relaxed from the structure and spin that it has in DD-RSH-CAM, which gave no clearly lower state that it holds tightly.", "With r²SCAN+rVV10, VASP also relaxed the states that are stable or nearly so in a larger supercell, of 256 atoms whose images lie 15.6 Å apart, and corrected them likewise. That changed their energies by +1.88 eV at +6, +1.65 eV at +5, +0.64 eV at +4, +0.31 eV at +3, +0.11 eV at +2, +0.01 eV at +1, −0.03 eV at 0 and 0.00 eV at −1. HSE06 wasn't run in that cell, and its energies at those charges are given the same changes. A still larger cell might move a level by up to as much again, either way. Any other charge takes the change of the nearest one that was repeated without a trapped carrier. Where its own hole is spread and not trapped, that state takes the change of the one without it.", "As the Fermi level rises through the gap, the defect's charge seems to go from +6 to +4, then +3, then +2, then 0, then −1. (+6/+4) lies 1.40 eV above the valence-band top and 2.12 eV below the conduction-band bottom. It takes more than one electron at once (negative U), and there the charge +5 lies 0.27 eV higher. (+4/+3) lies 1.60 eV above the valence-band top and 1.92 eV below the conduction-band bottom. (+3/+2) lies 2.00 eV above the valence-band top and 1.52 eV below the conduction-band bottom. (+2/0) lies 2.20 eV above the valence-band top and 1.32 eV below the conduction-band bottom. It takes more than one electron at once (negative U), and there the charge +1 lies 0.13 eV higher. (0/−1) isn't settled, and came out 3.41 eV above the valence-band top and 0.11 eV below the conduction-band bottom.", "Counting from the valence-band top, the study from r²SCAN+rVV10's energies, in HSE06's gap of 3.25 eV on r²SCAN's structure, has (+6/+4) at 1.26 eV; (+4/+2) at 1.63 eV; (+2/0) at 2.04 eV.", "At a charge of 0, it has 1 Mo at 2.16 Å, where O had 1 Mo at 1.65 Å, and lies 0.3 Å off the site. At a charge of −1, with one unpaired electron and 84% of the atoms' spin on eight Mo, it has 1 Mo at 2.17 Å, where O had 1 Mo at 1.65 Å, and lies 0.3 Å off the site. At a charge of +2, it has 1 O at 1.79 Å, where O had 1 Mo at 1.65 Å (of which 1 Mo is now 2.38 Å away), and lies 0.5 Å off the site, and one O atom has moved 0.7 Å towards the defect's site.", "The defect's own relaxation in HSE06 gained 0.26 eV at +6, 0.29 eV at +5, 0.14 eV at +4, 0.12 eV at +3, 0.07 eV at +2, 0.05 eV at +1, 0.01 eV at 0 and 0.01 eV at −1. At a charge of −1 a carrier has a wide orbital, which in so small a cell gains up to 0.08 eV too much by exchange with itself, so it may be bound that much less.", "The following capture's numbers are only for information, and aren't settled, since one of its two states isn't counted as stable. At a charge of +6 the defect can capture an electron from the conduction-band bottom, which frees 1.85 eV. The atoms then move, by 1.9 amu^½ Å in mass-weighted distance, and give 0.43 eV to phonons, so the emission peaks at 1.41 eV. That relaxation includes its change of +0.02 eV from the first supercell to the larger one in r²SCAN+rVV10, since that cell changed the two charges' energies unequally. Of the first supercell's 0.41 eV, 0.03 eV is the correction for the cell's size, mostly for the ions' polarisation beyond it. The motion and its forces are only those within the cell. By the forces that set off that motion, the phonons' mean energy is 72 meV, and so the Huang–Rhys factor is 6.1. That makes the band 0.42 eV wide at half its height in the cold, and 0.44 eV at 300 K. The two states' parabolas cross 1.1 eV up, which is the classical barrier to capture without light. Any error in HSE06's gap passes into these energies. This capture is at the level (+6/+5), 1.67 eV above the valence-band top and 1.85 eV below the conduction-band bottom. That isn't among the levels above, since the state at a charge of +5 misses being stable by 0.27 eV where it comes nearest. In that state, with one unpaired electron and 46% of the atoms' spin on one Mo, it has 3 O at 1.64 to 1.74 Å, where O had 1 Mo at 1.65 Å (of which 1 Mo is now 3.40 Å away), and lies 1.3 Å off the site, and one Mo atom has moved 1.3 Å away from the defect's site.", "At a charge of +6 the correction for the cell's size is 1.2 eV. It takes the charge as a point, and hasn't been tested here at so high a charge, so what rests on that state is less sure than usual.", "The levels on the other sites are only for information, and are from r²SCAN+rVV10's energies in the first supercell, counted from HSE06's valence-band top. So a lower state on another site may have been missed.", "In such a compound of Mo, HSE06's gap may be too wide as well as too narrow, and the levels' depths err with it.", "No charge more positive than +6 was calculated, though it may reach one, so a level may be missing, and the formation energy too high.", "Only the nearest neighbours are listed, so longer bonds may be left out."], "on DD-RSH-CAM": ["Our DFT code then relaxed the perfect cell and ten of the defect's structures in DD-RSH-CAM, on the same lattice but without dispersion forces. The perfect cell's atoms moved by up to 0.10 Å, which gained 2.70 eV, and the defect's structures were given the same moves beforehand. The valence-band top and the gap of 4.65 eV are DD-RSH-CAM's by our DFT code for the crystal's own cell, whose atoms were relaxed likewise, but on a k-mesh and with its symmetry kept. That widened the gap by 0.53 eV. DD-RSH-CAM's share of exact exchange falls from 100% at short range to 20% at long range, which is the inverse of the crystal's electronic permittivity, and is half way between at 0.3 Å. Where a band edge is made of d levels whose shell isn't full, DD-RSH-CAM's gap can be far too wide: by 1 to 3 eV in the monoxides from MnO to NiO (Liu et al., 2020, J. Phys.: Condens. Matter 32, 015502). In our tests it is 0.7 eV too wide in TiO₂, whose shell is empty, and in LiCoO₂, whose cobalt has no moment, it is 6.5 eV where HSE06 gives 4.2.", "At each structure's end our DFT code searched for a lower electronic state, with the net spin free. The atoms were held in that search, so it can miss a state that is lower only once they have moved. At a charge of +2 the state that counts is that search's, with opposed moments and no net spin, and lies 0.13 eV below the state with no net spin from which the search began, which is part of its gain on relaxing.", "At a charge of +2 the defect was also relaxed from the structure and spin that it has in HSE06, which gave no clearly lower state that it holds tightly.", "With r²SCAN+rVV10, VASP also relaxed the states that are stable or nearly so in a larger supercell, of 256 atoms whose images lie 15.6 Å apart, and corrected them likewise. That changed their energies by +1.88 eV at +6, +1.65 eV at +5, +0.64 eV at +4, +0.31 eV at +3, +0.11 eV at +2, +0.01 eV at +1, −0.03 eV at 0 and 0.00 eV at −1. DD-RSH-CAM wasn't run in that cell, and its energies at those charges are given the same changes. A still larger cell might move a level by up to as much again, either way. Any other charge takes the change of the nearest one that was repeated without a trapped carrier. Where its own hole is spread and not trapped, that state takes the change of the one without it.", "Its levels in DD-RSH-CAM aren't settled, since at a charge of −1 a carrier has a wide orbital, which in so small a cell gains up to 0.3 eV too much by exchange with itself.", "Counting from the valence-band top, the study from r²SCAN+rVV10's energies, in HSE06's gap of 3.2 eV, has (+6/+4) at 1.26 eV; (+4/+2) at 1.63 eV; (+2/0) at 2.04 eV. That puts (+6/+4) 1.99 eV, (+4/+2) 1.62 eV and (+2/0) 1.21 eV below HSE06's conduction-band bottom.", "These further numbers aren't settled. The energy of so spread an electron depends on the cell. At its one k-point, the perfect crystal's lowest empty level lies 0.13 eV above the conduction-band bottom, and the electron gains up to 0.30 eV by exchange with itself."]}, "run_times": ["HSE06 single point, with a search for lower states, in our DFT code, 2 runs (128 atoms): 554 to 669 s each on 16 vCPUs (AMD EPYC).", "HSE06 relaxation, with a search for lower states, in our DFT code, 11 runs (128 atoms): 529 to 2,026 s each on 16 vCPUs (AMD EPYC, Intel Xeon).", "HSE06 band edges of the host in our DFT code (16 atoms): 18 s on 16 vCPUs (AMD EPYC).", "HSE06 relaxation of the host's own cell in our DFT code (16 atoms): 95 s on 8 vCPUs (AMD EPYC).", "HSE06 band edges of the host in our DFT code (16 atoms): 56 s on 8 vCPUs (AMD EPYC).", "DD-RSH-CAM single point, with a search for lower states, in our DFT code (128 atoms): 939 s on 16 vCPUs (AMD EPYC).", "DD-RSH-CAM relaxation, with a search for lower states, in our DFT code, 11 runs (128 atoms): 941 to 4,059 s each on 16 vCPUs (AMD EPYC, Intel Xeon).", "DD-RSH-CAM band edges of the host in our DFT code (16 atoms): 22 s on 16 vCPUs (AMD EPYC).", "DD-RSH-CAM relaxation of the host's own cell in our DFT code (16 atoms): 188 s on 8 vCPUs (Intel Xeon).", "DD-RSH-CAM band edges of the host in our DFT code (16 atoms): 86 s on 8 vCPUs (AMD EPYC).", "HSE06 single point of a reference in our DFT code, 2 runs (2 to 3 atoms): 10 to 26 s each on 8 vCPUs (AMD EPYC).", "r²SCAN+rVV10 single point, with a search for lower states, in our DFT code, 5 runs (128 atoms): 67 to 397 s each on 16 vCPUs (AMD EPYC, Intel Xeon).", "r²SCAN+rVV10 single point of a reference in our DFT code, 2 runs (2 to 3 atoms): 4 to 19 s each on 8 vCPUs (AMD EPYC).", "G₀W₀ of the host in our DFT code (16 atoms): 38 s on 16 vCPUs (Intel Xeon).", "G₀W₀ of a doped supercell in our DFT code, 4 runs (128 atoms): 176 to 242 s each on 16 vCPUs (AMD EPYC, Intel Xeon)."]}